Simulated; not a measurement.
{"formula": "Ti5Zn2Sn", "space_group": "I4/mmm", "property": "orbital make-up of the electronic states", "method": {"name": "r²SCAN, with Löwdin's projections of the states", "program": "our DFT code", "known_error": "In our tests on 61 crystals, our DFT code and VASP agreed within 0.05 eV on a centre and 1 point on a share nine times in ten, but another choice of orbitals often changes a share by 10 to 60% of itself, and typically moves a centre by 0.1 eV, or by 0.3 for an early metal's d and 0.7 for a metal's p."}, "notes": ["Our DFT code projects the states on free atoms' orbitals, made orthogonal by Löwdin's method, and our own script averages over energy, so counts and shares are approximate.", "A shell's centre is the mean energy of the middle 80% of its filled states, over all its element's atoms, and its marks are the means around their 10% and 90% points. Its count includes its share of the bonds, so a formally empty shell has one too.", "In our tests against measurement (in arXiv:1505.05245 and arXiv:2007.11150), r²SCAN put the d states of Zn and Cd 1.6 to 3.2 eV too high.", "Energies are from the Fermi level, and states are counted down to −17 eV. A shell may have gaps between its marks, so its centre is a mean and needn't be a level. Weight in a distant band can pull a mark far out, and the centre too.", "Densities of states are of both spins, and are converged to about 5%, except beside narrow peaks and in dips. Those at the Fermi level are averaged over about 0.1 eV, so beside a steep edge they take in its tail.", "The rest of the states lies in shells that aren't named, such as most elements' outer s, or in no orbital, as between the atoms. Most metals' empty p shells aren't projected on, so their neighbours' counts and shares take in part of that weight.", "These states are calculated without spin–orbit coupling, which would split Sn 5p.", "The remaining notes are on the crystal's structure and ground state.", "r²SCAN can give a metal moments that are too large, or that the real one lacks, and can choose the wrong order."], "caution": "The crystal's structure or ground state is in some doubt; see the notes after the results.", "structure": {"cell": {"a": 4.043, "c": 16.431}, "sites": [["Ti", "2a", 0, 0, 0], ["Ti", "8g", 0, 0.5, 0.1342], ["Zn", "4e", 0, 0, 0.2498], ["Sn", "2b", 0, 0, 0.5]], "relaxed_in": "r²SCAN", "starting_structure": "a calculated one from the Alexandria database"}, "values": {"filled_shells": {"Ti 3d": {"electrons_per_atom": 3.0, "centre_eV": -1.38, "lower_mark_eV": -3.8, "upper_mark_eV": -0.3}, "Zn 3d": {"electrons_per_atom": 9.9, "centre_eV": -7.27, "lower_mark_eV": -7.6, "upper_mark_eV": -7.0}, "Sn 5s": {"electrons_per_atom": 1.4, "centre_eV": -8.35, "lower_mark_eV": -9.3, "upper_mark_eV": -5.6}, "Sn 5p": {"electrons_per_atom": 3.3, "centre_eV": -3.19, "lower_mark_eV": -4.7, "upper_mark_eV": -1.5}}, "states_at_the_fermi_level_per_eV_per_atom": 0.64, "mean_states_per_eV_per_atom_in_ranges_from_the_fermi_level": {"−1.5 to 0 eV": 0.92, "−0.3 to 0 eV": 0.66, "0 to 0.3 eV": 0.75, "0 to 1.5 eV": 0.88}, "shares_at_the_fermi_level_percent": {"Ti 3d": 83, "Sn 5p": 3, "Zn 3d": 1, "the rest": 13}, "states_at_the_fermi_level_per_eV_per_atom_of_its_element": {"Ti 3d": 0.85, "Zn 3d": 0.015, "Sn 5s": 0.009, "Sn 5p": 0.18}}, "ground_state": {"method": "r²SCAN", "program": "our DFT code", "energy_above_hull_meV_per_atom": 25, "magnetic_order": "ferrimagnetic", "kind_of_order_is_decided_in_this_method": false}, "notes_on_the_results": {"notes": ["Within 1.5 eV of the Fermi level the density of states, per eV and atom and averaged over about 0.1 eV, is highest (1.51) at −0.70 eV. It stays above half of that from −1.13 to −0.38 eV. Within 1.5 eV of the Fermi level it is lowest (0.63) at +0.05 eV.", "The remaining notes are on the crystal's structure and ground state.", "The magnetic order is undecided, since the lowest states are too close to rank with confidence."]}, "run_times": {"this_property": ["Our DFT code, r²SCAN single point with density of states (8 atoms, 9×9×9 k-mesh, 17×17×17 k-mesh for the density of states, spin-polarised): 54 s on 16 vCPUs (AMD EPYC)."]}}